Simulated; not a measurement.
{"formula": "V3Mn", "space_group": "R-3m", "property": "Bader charges", "method": {"name": "r²SCAN, with Bader's analysis of the density", "program": "our DFT code", "known_error": "In our tests on over 100 crystals, our DFT code's and VASP's mean charges of an element differed by 0.01 e in the median, and by about 0.3 e at most, in perchlorates, where our DFT code's match a calculation with all the electrons."}, "notes": ["Sites are numbered by element in the order of the structure's list, and are given only where an element's atoms differ by 0.05 e or more.", "A Bader charge is not an oxidation state: in a salt it's usually smaller, and in an alloy it also counts how the atoms share the space.", "Our own script averages the atoms' charges, and gives any maximum of the density on a bond between two like atoms of a non-metal or metalloid to those atoms.", "Electrons between the atoms, as in an electride, count as an atom's unless the density has a maximum there.", "The remaining notes are on the crystal's structure and ground state.", "r²SCAN can give a metal moments that are too large, or that the real one lacks, and can choose the wrong order."], "caution": "The crystal's structure or ground state is in some doubt; see the notes after the results.", "values": {"mean_charges_e": {"V": 0.31, "Mn": -0.94}, "charges_of_unlike_sites_e": {"V1": 0.18, "V2": 0.38}, "mean_basin_volumes_Å3": {"V": 12.1, "Mn": 15.5}}, "structure": {"cell": {"a": 4.078, "c": 10.796}, "sites": [["V", "3a", 0, 0, 0], ["V", "6c", 0, 0, 0.25], ["Mn", "3b", 0, 0, 0.5]], "relaxed_in": "r²SCAN", "starting_structure": "a calculated one from the Open Quantum Materials Database"}, "ground_state": {"method": "r²SCAN", "program": "our DFT code", "energy_above_hull_meV_per_atom": 38, "magnetic_order": "antiferromagnetic"}, "notes_on_the_results": {"notes": ["The remaining notes are on the crystal's structure and ground state.", "The crystal's relaxation began in space group Fm-3m with 4 atoms in the primitive cell, and didn't keep that symmetry.", "Another structure of this formula, one from Alexandria in space group Immm, lies 21 meV per atom below the crystal.", "Against the structure on which the magnetic orders were first compared, the lowest one's relaxation strains the crystal by up to 5.6%."]}, "run_times": {"this_property": ["Our DFT code, r²SCAN single point with Bader charges (8 atoms, 2,048 k-points, spin-polarised): 34 s on 16 vCPUs (AMD EPYC)."]}}